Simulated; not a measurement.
{"formula": "Ca2Rh5SiB2", "space_group": "P4/mbm", "property": "Bader charges", "method": {"name": "r²SCAN, with Bader's analysis of the density", "program": "our DFT code", "known_error": "In our tests on over 100 crystals, our DFT code's and VASP's mean charges of an element differed by 0.01 e in the median, and by about 0.3 e at most, in perchlorates, where our DFT code's match a calculation with all the electrons."}, "notes": ["Sites are numbered by element in the order of the structure's list, and are given only where an element's atoms differ by 0.05 e or more.", "A Bader charge is not an oxidation state: in a salt it's usually smaller, and in an alloy it also counts how the atoms share the space.", "Our own script averages the atoms' charges, and gives any maximum of the density on a bond between two like atoms of a non-metal or metalloid to those atoms.", "Electrons between the atoms, as in an electride, count as an atom's unless the density has a maximum there."], "structure": {"cell": {"a": 9.541, "c": 2.951}, "sites": [["Ca", "4g", 0.1764, 0.6764, 0], ["Rh", "2c", 0, 0.5, 0.5], ["Rh", "8j", 0.0677, 0.2133, 0.5], ["Si", "2a", 0, 0, 0], ["B", "4g", 0.3766, 0.8766, 0]], "relaxed_in": "r²SCAN", "starting_structure": "a calculated one from the Alexandria database"}, "values": {"mean_charges_e": {"Ca": 1.29, "Rh": -0.54, "Si": 0.36, "B": -0.13}, "charges_of_unlike_sites_e": {"Rh1": -0.44, "Rh2": -0.56}, "mean_basin_volumes_Å3": {"Ca": 10.9, "Rh": 16.8, "Si": 12.8, "B": 7.8}}, "ground_state": {"method": "r²SCAN", "program": "our DFT code", "energy_above_hull_meV_per_atom": 50, "magnetic_order": "none"}, "run_times": {"this_property": ["Our DFT code, r²SCAN single point with Bader charges (20 atoms, 324 k-points): 34 s on 16 vCPUs (Intel Xeon)."]}}